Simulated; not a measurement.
{"formula": "Ag5Ga2Sn2", "space_group": "P-1", "property": "electric field gradients and quadrupole couplings", "method": {"name": "r²SCAN", "program": "dft", "known_error": "In our tests on 74 crystals, 83 quadrupole couplings of various elements lay typically 10% from the measured ones, and within 25% four times in five, though small ones can be far off."}, "notes": ["The gradients are for atoms at rest. Vzz is the tensor's principal value of largest size. A coupling is the size of eQVzz/h, for the isotope's tabulated quadrupole moment Q (Stone, IAEA, INDC(NDS)-0833, 2021). A site's number counts its element's sites in the structure's order.", "Spin–orbit coupling is left out, which can move the gradients at and beside Sn. In our tests it moved some heavy elements' by next to nothing, and Bi's in Bi₂Se₃ by over half.", "The remaining notes are on the crystal's structure and ground state.", "r²SCAN puts grey tin, the reference for Sn, about 0.1 eV per atom too far below white tin, the metal (against the real difference in Mehl et al., arXiv:2010.07168). So a metal's formation energy can be about 0.1 eV too high for each Sn atom, as our fit to measured intermetallics also finds, with a wide scatter. That changes its energy above the hull only where elemental Sn is a competing phase."], "caution": "Some of these results are doubtful; see the notes after them.", "structure": {"cell": {"a": 5.255, "b": 5.639, "c": 7.055, "alpha": 71.58, "beta": 71.86, "gamma": 66.67}, "sites": [["Ag", "1a", 0, 0, 0], ["Ag", "2i", 0.2768, 0.8782, 0.6086], ["Ag", "2i", 0.3026, 0.3351, 0.7264], ["Ga", "2i", 0.1762, 0.6485, 0.354], ["Sn", "2i", 0.2803, 0.2203, 0.1685]], "relaxed_in": "r²SCAN", "starting_structure": "a calculated one from the Alexandria database"}, "values": {"sites": {"Ag1": {"Vzz_1e21_V_per_m2": 7.5, "asymmetry": 0.69}, "Ag2": {"Vzz_1e21_V_per_m2": 2.84, "asymmetry": 0.47}, "Ag3": {"Vzz_1e21_V_per_m2": 2.57, "asymmetry": 0.42}, "Ga": {"Vzz_1e21_V_per_m2": -5.0, "asymmetry": 0.21, "Vzz_axis": "towards a neighbouring Ag", "isotope": "69Ga", "quadrupole_coupling_size_MHz": 20.7, "highest_NQR_line_MHz": 10.4}, "Sn": {"Vzz_1e21_V_per_m2": -11.6, "asymmetry": 0.18}}}, "ground_state": {"method": "r²SCAN", "program": "dft", "energy_above_hull_meV_per_atom": 105, "magnetic_order": "none"}, "notes_on_the_results": {"notes": ["By Löwdin's projections, Ga's p orbital along the axis of Vzz holds 0.94 electrons, and the two across it 0.75 each on average. These counts move charge from anions to cations, so they compare only between sites with like neighbours, and to about 0.03 electron. In our tests an imbalance of under 0.2 electron followed the gradient poorly.", "At Ag1, Ag2, Ag3 and Sn, a coarser mesh of k-points may change the gradient by up to a quarter, or by 0.04 × 10²¹ V/m² where it is small."]}, "run_times": {"this_property": ["r²SCAN single point with electric field gradients, 2 runs (9 atoms): 60 s (1,152 k-points) and 82 s (2,240 k-points) on 16 vCPUs (Intel Xeon).", "r²SCAN single point (9 atoms, 480 k-points): 17 s on 16 vCPUs (AMD EPYC).", "Together these used 42 vCPU-minutes."]}}